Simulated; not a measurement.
{"material": "amorphous Sn₅₈Al₂₁In₂₁ oxide", "family": "amorphous oxide semiconductors", "design": {"base": "Sn", "second": "In", "second_percent": 21, "third": "Al", "third_percent": 21, "fourth": null, "fourth_percent": 0}, "nominal_atomic_percent": {"Al": 7.53, "In": 7.53, "O": 64.16, "Sn": 20.79}, "method": "One cell of this glass, which learned potentials quenched from the melt and DFT then relaxed. One cell's values scatter about the glass's. Springs kept the hot anions from pairing. So fast a quench leaves more disorder than a real glass has, and the composition may really crystallise or unmix. VASP then calculated the cells in r²SCAN+rVV10 at one k-point, without spin. A cell counts as relaxed if no force is over 0.15 eV/Å. A learned potential proposes how the ions follow a strain or a field, and directions in which it slides are pinned. That can leave one cell's modulus a fifth too high. The moduli are Voigt's averages, an upper bound. Neighbours are counted within 1.32 times the cation's usual distance to its three nearest anions, and their means are over the cations. The mean bond length averages each kind of bond's median. The formation energy is from the elements' crystals and molecules, whose runs had their own cutoff and k-meshes, with no correction. The electrons' responses are plain r²SCAN's. ε∞ is from our DFT code, by perturbation theory on a 3×3×3 mesh, with the cells as VASP had relaxed them. The ions' part of κ is VASP's, with Born charges from a finite field at one k-point. The spectrum is VASP's, of independent electrons on a 3×3×3 mesh, with the empty bands raised by HSE06's shift. Tauc's line is fitted where α is 30,000 to 200,000 per cm, and no gap is given where it ends well below the cells' lowest transitions. The index is at 633 nm, from our DFT code's ε∞, with that spectrum's dispersion.", "check_against_measurements": {"summary": "Against measurements on dense films and bulk glasses of oxides and oxynitrides, this method's mean error, and its root-mean-square error in a change, were: density 1% low and 5% (45 cases); Young's modulus 18% low and 21% (29 cases); index 1% high and 3% (34 cases); dielectric constant κ 3% low and 37% (76 cases); Tauc gap 13% low and 23% (31 cases, and 1 with no value). Over amorphous materials of all sorts, they were 1% high and 2% for 50 bond lengths, and 1% high and 13% for 53 coordination numbers. No formation energy or thermal conductivity was compared. Those cases had ε∞ from VASP's finite field at one k-point, so the index and κ with our DFT code's ε∞ haven't been compared with measurements.", "properties": {"density": {"bar": "met", "least_change_taken_as_resolved": "12%"}, "Young's modulus": {"bar": "missed, with an error in a change of 21% (23% among films), against a bar of 11% and 64% for predicting no change", "least_change_taken_as_resolved": "26%"}, "refractive index": {"bar": "missed, with an error in a change of 4.1% among films, against a bar of 3.5% and 19% for predicting no change", "least_change_taken_as_resolved": "7%"}, "dielectric constant κ": {"bar": "missed, with an error in a change of 37% (45% among films), against a bar of 15% and 90% for predicting no change", "least_change_taken_as_resolved": "57%"}, "mean bond length": {"bar": "missed, with an error in a change of 2.7% among films, against a bar of 2% and 22% for predicting no change", "least_change_taken_as_resolved": "4%"}, "mean coordination number": {"bar": "missed, with an error in a change of 13% (15% among films), against a bar of 10% and 69% for predicting no change", "least_change_taken_as_resolved": "17%"}}}, "atoms_in_the_cell": {"Al": 8, "In": 8, "O": 66, "Sn": 21}, "density_g_per_cm3": 6.082, "youngs_modulus_gpa": 143.542, "mean_coordination": 5.514, "mean_bond_length_angstrom": 2.036, "formation_energy_ev_per_atom": -2.04, "static_dielectric_constant": 13.562, "refractive_index": 2.048, "bulk_modulus_gpa": 131.264, "shear_modulus_gpa": 54.465, "electronic_dielectric_constant": 4.012, "hse06_gap_between_levels_at_gamma_ev": 2.415, "failures": [], "structure_from_the_learned_potential": {"cubic_cell_side_angstrom": 10.877, "positions_angstrom": {"Al": [[0.062, 2.36, 4.621], [0.232, 8.417, 2.08], [0.313, 10.331, 10.154], [8.982, 3.596, 8.142], [3.033, 3.751, 4.329], [7.871, 8.422, 7.677], [9.213, 0.631, 8.433], [7.887, 2.684, 5.659]], "In": [[5.478, 7.973, 0.08], [6.922, 10.701, 6.332], [8.673, 8.072, 4.246], [3.828, 0.69, 3.919], [9.038, 4.084, 2.844], [6.315, 5.802, 3.548], [3.9, 5.923, 6.336], [2.056, 7.222, 9.369]], "O": [[7.672, 4.35, 9.237], [4.193, 6.958, 1.568], [10.847, 1.14, 3.156], [1.916, 4.86, 5.451], [2.597, 5.492, 7.974], [6.201, 8.808, 7.051], [10.821, 6.699, 2.435], [1.896, 5.836, 0.151], [7.62, 7.663, 0.9], [8.401, 5.924, 4.057], [5.209, 2.751, 8.701], [2.569, 5.007, 3.015], [6.729, 7.896, 3.38], [10.417, 9.014, 0.563], [2.667, 3.137, 0.919], [7.675, 1.453, 9.448], [10.693, 6.904, 5.32], [4.036, 3.727, 5.889], [6.513, 9.786, 10.168], [5.433, 4.609, 2.017], [1.783, 9.228, 10.237], [8.28, 7.867, 9.263], [4.487, 9.487, 4.02], [2.761, 2.222, 7.91], [6.381, 1.767, 5.913], [4.523, 6.399, 4.365], [7.707, 10.157, 4.437], [0.183, 0.35, 8.466], [3.337, 7.954, 6.556], [8.481, 10.112, 7.539], [4.134, 4.426, 10.23], [5.315, 0.262, 7.893], [7.159, 3.607, 3.968], [6.14, 2.281, 0.508], [8.038, 4.215, 6.546], [3.896, 0.81, 10.383], [8.856, 2.017, 7.32], [5.837, 0.789, 3.15], [5.662, 5.789, 7.35], [0.915, 10.123, 5.676], [10.346, 4.666, 7.48], [1.973, 7.516, 4.403], [0.711, 2.301, 6.309], [1.168, 0.693, 0.304], [9.758, 3.14, 9.818], [0.637, 7.739, 7.974], [8.388, 7.434, 6.327], [7.839, 10.319, 1.748], [8.193, 4.603, 1.019], [4.234, 2.745, 3.475], [1.717, 2.606, 3.886], [6.171, 6.135, 10.312], [2.67, 10.114, 7.984], [10.01, 9.299, 3.254], [4.109, 7.991, 9.364], [8.373, 2.12, 2.018], [0.015, 3.566, 1.59], [1.357, 3.524, 9.38], [4.727, 9.523, 1.331], [2.018, 8.806, 2.098], [2.769, 0.597, 2.244], [3.43, 0.804, 5.872], [10.115, 6.063, 10.226], [9.431, 10.75, 10.063], [10.424, 4.189, 4.414], [9.126, 1.828, 4.701]], "Sn": [[6.198, 9.734, 2.852], [8.439, 9.275, 0.036], [0.901, 5.82, 3.914], [2.834, 10.201, 0.735], [1.315, 8.28, 6.234], [3.541, 7.886, 3.258], [1.417, 4.003, 7.333], [4.598, 2.085, 6.875], [1.327, 1.978, 1.926], [5.857, 0.793, 9.856], [8.122, 2.769, 0.056], [9.274, 5.648, 5.976], [5.671, 4.768, 8.963], [4.357, 9.188, 7.771], [5.993, 2.697, 2.537], [0.296, 4.528, 10.742], [3.539, 5.063, 1.219], [8.176, 6.156, 10.503], [9.036, 0.347, 3.163], [1.587, 0.564, 7.033], [3.146, 2.666, 9.877]]}}, "structure_relaxed_by_dft": {"cubic_cell_side_angstrom": 10.854, "positions_angstrom": {"Al": [[0.049, 2.374, 4.627], [0.24, 8.395, 2.046], [0.307, 10.347, 10.149], [8.964, 3.584, 8.12], [3.013, 3.766, 4.317], [7.857, 8.396, 7.67], [9.179, 0.641, 8.434], [7.849, 2.686, 5.638]], "In": [[5.475, 7.959, 0.096], [6.916, 10.671, 6.317], [8.705, 8.04, 4.236], [3.814, 0.704, 3.92], [9.021, 4.087, 2.839], [6.306, 5.813, 3.505], [3.936, 5.873, 6.322], [2.039, 7.21, 9.372]], "O": [[7.654, 4.32, 9.224], [4.205, 6.951, 1.574], [10.816, 1.158, 3.152], [1.914, 4.888, 5.447], [2.681, 5.439, 8.001], [6.202, 8.79, 7.036], [10.802, 6.679, 2.402], [1.9, 5.83, 0.159], [7.626, 7.642, 0.917], [8.371, 5.895, 4.027], [5.187, 2.72, 8.694], [2.547, 5.026, 3.01], [6.733, 7.886, 3.379], [10.419, 8.994, 0.519], [2.663, 3.134, 0.939], [7.626, 1.452, 9.398], [10.614, 6.922, 5.267], [3.99, 3.691, 5.889], [6.507, 9.749, 10.13], [5.44, 4.601, 1.996], [1.8, 9.267, 10.163], [8.282, 7.847, 9.255], [4.469, 9.47, 4.013], [2.749, 2.139, 7.934], [6.351, 1.758, 5.933], [4.513, 6.353, 4.342], [7.717, 10.129, 4.437], [0.172, 0.341, 8.461], [3.443, 7.893, 6.475], [8.453, 10.091, 7.557], [4.148, 4.388, 10.237], [5.228, 0.224, 7.895], [7.137, 3.582, 3.982], [6.119, 2.244, 0.521], [8.026, 4.204, 6.538], [3.867, 0.785, 10.359], [8.845, 2.005, 7.3], [5.834, 0.794, 3.186], [5.703, 5.734, 7.323], [0.815, 10.169, 5.636], [10.323, 4.67, 7.477], [1.941, 7.571, 4.404], [0.705, 2.348, 6.313], [1.167, 0.735, 0.303], [9.743, 3.114, 9.798], [0.69, 7.596, 7.878], [8.343, 7.403, 6.32], [7.813, 10.309, 1.739], [8.171, 4.588, 1.006], [4.212, 2.759, 3.459], [1.708, 2.611, 3.896], [6.156, 6.14, 10.262], [2.534, 9.883, 7.715], [9.995, 9.289, 3.199], [4.087, 8.001, 9.365], [8.36, 2.117, 2.011], [0.013, 3.575, 1.603], [1.357, 3.527, 9.359], [4.742, 9.537, 1.323], [2.028, 8.759, 2.056], [2.752, 0.585, 2.253], [3.39, 0.796, 5.865], [10.095, 6.048, 10.185], [9.4, 10.798, 10.102], [10.396, 4.191, 4.422], [9.1, 1.822, 4.699]], "Sn": [[6.189, 9.718, 2.861], [8.43, 9.264, 0.037], [0.886, 5.854, 3.926], [2.838, 10.176, 0.737], [1.44, 8.398, 6.271], [3.535, 7.855, 3.273], [1.416, 4.045, 7.323], [4.566, 2.06, 6.875], [1.324, 1.982, 1.938], [5.829, 0.771, 9.842], [8.104, 2.738, 0.05], [9.253, 5.638, 5.961], [5.659, 4.736, 8.95], [4.359, 9.136, 7.746], [5.983, 2.691, 2.542], [0.295, 4.52, 10.728], [3.539, 5.058, 1.225], [8.159, 6.14, 10.484], [9.018, 0.344, 3.163], [1.544, 0.601, 7.011], [3.127, 2.652, 9.878]]}}, "run_times": ["r²SCAN response to a field in our DFT code, 4 runs (98 to 103 atoms): 26 to 28 s each on one H100."]}